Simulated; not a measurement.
{"formula": "LiAg2NpS4", "space_group": "P2/m", "property": "band gap", "method": {"name": "HSE06, without phonons or spin–orbit coupling", "program": "dft", "known_error": "We have no test on such magnets, and in our tests on four magnetic dioxides of actinides HSE06 missed the measured gap by 0.3 eV on average."}, "notes": ["Whether the gap is direct is judged in the zone of the magnetic cell, which is twice as large as the crystal's primitive cell and folds its bands.", "HSE06 with spin–orbit coupling isn't set up here for magnets.", "Spin–orbit coupling, which is left out, splits a partly filled f shell, and may change this gap markedly.", "The remaining notes are on the crystal's structure and ground state.", "A partly filled 5f shell has several states in r²SCAN, and a calculation can end in one that is up to 0.1 eV per atom above the lowest, with another gap and another ranking of the magnetic orders.", "The ground state's moments on neptunium are the spins alone, without the orbital moments that spin–orbit coupling brings. The real moments on neptunium, and their order, may be quite different, or they may vanish.", "r²SCAN puts the filled 5f levels of neptunium too high and the empty ones too low, which can close a gap.", "r²SCAN can give a metal moments that are too large, or that the real one lacks, and can choose the wrong order."], "caution": "The crystal's structure or ground state is in some doubt; see the notes after the results.", "values": {"band_gap_eV": 0.16, "gap_type": "indirect", "least_direct_gap_eV": 0.27, "band_gap_with_spin_orbit_eV": null}, "structure": {"cell": {"a": 6.32, "b": 4.007, "c": 6.525, "beta": 107.88}, "sites": [["Li", "1a", 0, 0, 0], ["Ag", "1e", 0.5, 0.5, 0], ["Ag", "1g", 0.5, 0, 0.5], ["Np", "1f", 0, 0.5, 0.5], ["S", "2m", 0.2384, 0, 0.7434], ["S", "2n", 0.2335, 0.5, 0.2456]], "relaxed_in": "r²SCAN", "starting_structure": "a calculated one from the Alexandria database"}, "ground_state": {"method": "r²SCAN", "program": "dft", "energy_above_hull_meV_per_atom": 77, "band_gap_eV": 0.0, "band_gap_with_spin_orbit_eV": 0.0, "magnetic_order": "antiferromagnetic"}, "notes_on_the_results": {"notes": ["The remaining notes are on the crystal's structure and ground state.", "The ground state's bands, in r²SCAN, touch or overlap only slightly, and that functional can close a real gap."]}, "run_times": {"this_property": ["HSE06 single point with band energies, 4 runs (16 atoms, 70 k-points, spin-polarised): from 32 min (bands at 7 k-points) to 52 min (bands at 14 k-points) on 16 vCPUs (Intel Xeon), summing to 2.7 h.", "HSE06 single point with band energies (16 atoms, 70 k-points, bands at 6 k-points, spin-polarised): 8.5 min on 32 vCPUs (Intel Xeon).", "PBEsol+U single point, 3 runs (16 atoms, 8 k-points, spin-polarised): 17 s to 3.1 min each on 4 vCPUs (Intel Xeon), summing to 3.8 min.", "PBEsol+U search for the lowest filling of the orbitals (16 atoms, 8 k-points, spin-polarised, light settings): 3.0 min on 4 vCPUs (Intel Xeon).", "Together these used 48 vCPU-hours."]}}